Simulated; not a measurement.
{"formula": "GaNbO4", "space_group": "C2/m", "property": "relaxed structure and formation energy", "method": {"name": "r²SCAN", "program": "dft", "known_error": "On oxides and halides in our tests, it missed measured formation enthalpies by 0.07 eV per atom and volumes by 1% on average. Its competing phases and elements may have used one too. Put on one zero, their energies agreed within 0.13 meV per atom in nine of ten, but about one magnetic run in fifty ended in another state."}, "notes": ["A learned potential took the relaxation's first steps, and DFT finished it. No distortion of lower symmetry was looked for, except any that an order of spins or orbitals brings, so the crystal may be unstable against one.", "The hull is built from a list of measured and predicted phases of these elements, in the same method. Most of those were relaxed by a learned potential and then loosely by DFT, which in a few left the potential's cell as it was.", "In our tests the cohesive energies of 22 transition metals missed by 0.4 eV per atom on average, and a compound carries its elements' errors in proportion.", "A label such as O1 counts that element's sites, in the structure's order.", "The formation energy is relative to α-Ga, bcc Nb and O₂ molecules.", "In a wide-gap oxide of Ti, V, Nb, Ta, Mo or W, the gap in r²SCAN is typically 0 to 15% below the measured edge of absorption, by our tests."], "values": {"formation_energy_eV_per_atom": -2.566, "energy_above_hull_meV_per_atom": 0, "cohesive_energy_eV_per_atom": 6.0, "band_gap_eV": 4.05, "gap_is_direct": false, "least_direct_gap_eV": 4.3, "density_g_per_cm3": 5.04, "volume_Å3_per_atom": 12.44, "magnetic_order": "none", "dimensions_of_bonding": 3, "is_polar": false, "nearest_neighbours_Å": {"Nb–O": 1.8, "Ga–O": 1.89}, "neighbours": {"Ga": "6 O at 1.89 to 2.10 Å [GaO₆ octahedron, uneven bonds, angles 77 to 102°]", "Nb": "6 O at 1.80 to 2.32 Å [NbO₆ octahedron, uneven bonds, angles 72 to 109°]", "O1": "2 Nb at 1.88 and 2.32 Å and 1 Ga at 1.91 Å", "O2": "1 Nb at 1.80 Å and 1 Ga at 1.89 Å (Nb–O–Ga 171°)", "O3": "3 Ga (2 at 1.97 and 1 at 2.08 Å) and 1 Nb at 2.19 Å", "O4": "2 Nb at 1.97 Å and 1 Ga at 2.10 Å"}, "shortest_distances_of_other_pairs_Å": {"Ga–Ga": 3.05, "Ga–Nb": 3.22, "Nb–Nb": 3.36}, "lowest_mixture_of_other_formulas": [{"formula": "Nb2O5", "space_group": "C2/c", "share_of_atoms": 0.583, "formation_energy_eV_per_atom": -2.889, "structure_is_from": "the Materials Project"}, {"formula": "Ga2O3", "space_group": "C2/m", "share_of_atoms": 0.417, "formation_energy_eV_per_atom": -2.087, "structure_is_from": "the Materials Project"}], "energy_above_that_mixture_meV_per_atom": -11}, "measured": ["Measured at an unlisted temperature, in space group C2: a = 12.660 Å, b = 3.792 Å, c = 6.615 Å and β = 107.90° (Morosin and Rosenzweig, Acta Crystallographica 18, 874, 1965; COD 2310640). The relaxed volume is 1.1% smaller. The relaxed crystal is more symmetric than the measured one: its cell's shape differs by strains of up to 1.0%, and its atoms are displaced by up to 0.10 Å.", "Measured on NbGaO4 (C2): volume 12.59 Å³/atom (diffraction)."], "structure": {"cell": {"a": 12.491, "b": 3.795, "c": 6.622, "beta": 107.9}, "sites": [["Ga", "4i", 0.1976, 0, 0.316], ["Nb", "4i", 0.1035, 0, 0.7323], ["O", "4i", 0.0543, 0, 0.3649], ["O", "4i", 0.1379, 0, 0.0162], ["O", "4i", 0.259, 0, 0.6454], ["O", "4i", 0.3621, 0, 0.2979]], "relaxed_in": "r²SCAN", "before_relaxation": {"source": "a measured one from the Crystallography Open Database", "space_group": "C2", "cell": {"a": 12.66, "b": 3.792, "c": 6.615, "beta": 107.9}, "sites": [["Ga", "4c", 0.1971, 0, 0.3136], ["Nb", "4c", 0.1032, 0.9923, 0.7305], ["O", "4c", 0.0548, 0.0176, 0.3609], ["O", "4c", 0.1373, 0.9684, 0.0147], ["O", "4c", 0.1375, 0.501, 0.701], ["O", "4c", 0.2406, 0.486, 0.3539]]}}, "notes_on_the_results": {"notes": ["The crystal's relaxation began in space group C2 with 12 atoms in the primitive cell, and ended within 0.03 Å of the higher symmetry of space group C2/m.", "Through its 6 O, Ga shares edges with 2 Ga and 3 Nb, and corners with 2 Ga (Ga–O–Ga 149°) and 2 Nb. Through its 6 O, Nb shares edges with 3 Ga and 1 Nb, and corners with 2 Ga and 2 Nb (Nb–O–Nb 149°).", "Another structure of this formula, one built by analogy with a form of InNbO₄, in space group P2/c, is level with the crystal, and its volume is about 15% smaller.", "The relaxed crystal is itself among the listed phases, one from the Materials Project, and the Materials Project or the COD lists a sample in its space group.", "No moments survive from a start with parallel spins.", "The band gap is indirect, from a point near k = (0, 0.53, 0) to a point near k = (0.52, 0, 0.24). The least direct gap lies at a point near k = (0.95, 0.39, −0.45). Here k is in the reciprocal axes of the conventional cell."]}, "run_times": {"relaxation_and_ground_state": ["r²SCAN single point, 2 runs (12 atoms): 12 s (270 k-points) and 13 s (72 k-points, spin-polarised) on 4 vCPUs (AMD EPYC).", "r²SCAN relaxation (12 atoms, 72 k-points, 8 steps): 16 s on 4 vCPUs (AMD EPYC).", "r²SCAN single point with band energies (12 atoms, 72 k-points, bands at 139 k-points): 6 s on 16 vCPUs (AMD EPYC).", "r²SCAN single point with band energies, 2 runs (12 atoms, 72 k-points): 7 s (bands at 30 k-points) and 11 s (bands at 40 k-points) on 4 vCPUs (AMD EPYC).", "Together these used 5.5 vCPU-minutes."]}}